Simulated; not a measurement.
{"formula": "KCaCdBr5", "space_group": "C2/c", "property": "effective masses", "method": {"name": "r²SCAN+rVV10 without spin–orbit coupling or phonons, as the bare bands' conductivity masses, averaged over each edge's carriers at 300 K", "program": "The DFT code and BoltzTraP2 26.3.1", "known_error": "In our tests against HSE06 with spin–orbit coupling, r²SCAN's mean masses were 8% off for the electrons of 12 semiconductors and 13% off for the holes of nine, which were mostly too light."}, "notes": ["A carrier's mass is the harmonic mean over directions.", "The distance to the next band is the least at one k-point, among the states within 0.1 eV of the edge.", "The remaining notes are on the crystal's structure and ground state.", "The gap of a halide in r²SCAN+rVV10 is typically 25 to 35% too narrow, by our tests."], "values": {"electron_mass_mₑ": 0.44, "electron_masses_by_direction_mₑ": {"along b": 0.41, "at 16° from the normal to the ab plane": 0.42, "at 16° from a": 0.48}, "electron_density_of_states_mass_mₑ": 0.42, "effective_density_of_conduction_states_at_300_K_per_cm3": 6.9e+18, "conduction_bottom_at": "Γ", "distance_to_the_next_conduction_band_eV": 0.72, "hole_mass_mₑ": 2.5, "hole_masses_by_direction_mₑ": {"at 20° from the normal to the ab plane": 1.2, "along b": 4.2, "at 20° from a": 9.7}, "hole_density_of_states_mass_mₑ": 2.8, "effective_density_of_valence_states_at_300_K_per_cm3": 1.2e+20, "valence_top_at": "Γ", "distance_to_the_next_valence_band_eV": 0.02}, "structure": {"cell": {"a": 9.327, "b": 12.521, "c": 10.224, "beta": 112.34}, "sites": [["K", "4e", 0, 0.3495, 0.25], ["Ca", "4a", 0, 0, 0], ["Cd", "4e", 0, 0.682, 0.25], ["Br", "4e", 0, 0.0903, 0.25], ["Br", "8f", 0.1323, 0.2065, 0.6142], ["Br", "8f", 0.1808, 0.4393, 0.9556]], "relaxed_in": "r²SCAN+rVV10", "starting_structure": "a calculated one from the Alexandria database"}, "ground_state": {"method": "r²SCAN+rVV10", "program": "dft", "energy_above_hull_meV_per_atom": 58, "magnetic_order": "none"}, "run_times": {"this_property": ["r²SCAN+rVV10 single point with band energies, 6 runs (16 atoms, 3×3×3 k-mesh): from 11 s (bands at 41 k-points) to 34 s (bands at 320 k-points) on 16 vCPUs (Intel Xeon), summing to 2.5 min.", "BoltzTraP2, band interpolation and Boltzmann transport (16 atoms, 8 bands, 478 irreducible k-points): 12 s on 4 vCPUs (Intel Xeon).", "Together these used 41 vCPU-minutes."]}}